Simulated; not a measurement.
{"formula": "VOCl", "space_group": "P2_1/m", "property": "relaxed structure and ground state", "method": {"name": "LDA", "program": "dft", "in_general": "The crystal is relaxed with density functional theory in a plane-wave PAW code, using LDA, the local density approximation, with spin. DFT starts from a learned potential's guess (PET-MAD or PET-OMat) where that lies near the starting structure, and from the starting structure too where the guess goes far. A few collinear magnetic orders are tried wherever a moment survives, and the relaxation keeps the starting symmetry unless such an order lowers it. All this is at 0 K, for perfectly ordered crystals, without zero-point energy, spin–orbit coupling, a Hubbard U or long-range dispersion forces.", "caveats": ["Its PAW files were made for PBE, and in tests two programs' LDA formation energies typically differed by 0.01 eV per atom, and by 0.02 in oxides."]}, "structure": {"cell": {"a": 3.964, "b": 2.99, "c": 7.13, "beta": 92.63}, "sites": [["V", "2e", 0.2049, 0.25, 0.0834], ["O", "2e", 0.7155, 0.25, 0.0826], ["Cl", "2e", 0.7643, 0.25, 0.6684]], "relaxed_in": "LDA", "starting_structure": "a measured one from the Crystallography Open Database", "before_relaxation": {"space_group": "Pmmn", "origin_choice": 2, "cell": {"a": 3.3, "b": 3.78, "c": 7.91}, "sites": [["V", "2a", 0.25, 0.25, 0.1148], ["O", "2b", 0.25, 0.75, 0.0458], ["Cl", "2b", 0.25, 0.75, 0.6721]]}}, "values": {"volume_Å3_per_atom": 14.07, "density_g_per_cm3": 4.03, "formation_energy_eV_per_atom": -2.074, "band_gap_eV": 0.0, "magnetic_order": "none"}, "measured": ["The calculation began from the structure of COD 2106692 (Haase and Brauer, Acta Crystallographica B 31, 2521, 1975)."], "notes_on_the_results": {"notes": ["Relaxed VOCl: space group P2_1/m, 6 atoms in the primitive cell, 14.07 Å³ per atom, 4.03 g/cm³", "The crystal began in space group Pmmn with 6 atoms in the primitive cell, and lost some of that symmetry.", "Neighbours: V has 4 O (3 at 1.94 and 1 at 2.02 Å), 2 Cl at 2.32 Å and 2 V at 2.47 Å [VO₄Cl₂ octahedron, angles 79 to 101°]. O has 4 V (3 at 1.94 and 1 at 2.02 Å). Cl has 2 V at 2.32 Å (80° apart).", "The strongest bonds, judged by their lengths, form layers, and the shortest contact between those is Cl–Cl at 3.45 Å.", "Formation energy: −2.074 eV per atom, from bcc V (space group Im-3m), O₂ molecules and Cl₂ molecules.", "Magnetism: no moments. This structure was reached by a start whose moments died as it relaxed, and no other start with spin was tried on it.", "This is the lowest state found from 24 collinear starts. On one structure from earlier in the search, far from the final one, rougher runs with fewer k-points give the states these energies in meV per V, by the share of V–V pairs that are opposed: half at 2.79 Å, all at 3.80 Å and none at 7.31 Å (0.7 μB on V), −32; half at 2.79 Å, all at 3.80 Å and all at 7.31 Å (0.7 μB on V), −26; half at 2.79 Å, none at 3.80 Å and all at 7.31 Å (0.6 μB on V), −18.1; no moments, 0. With each relaxed and with the full k-points, this state lies 209 meV per V below parallel spins. Parallel spins relaxed to another structure, so that difference includes the change of structure.", "Band gap (LDA): none, so it is a metal. The density of states at the Fermi level, averaged over about 0.1 eV, is 0.45 per eV per atom."]}, "run_times": {"this_calculation": ["LDA single point, 37 runs: from 4 s (6 atoms, 80 k-points, spin-polarised) to 17 s (12 atoms, 108 k-points, spin-polarised, light settings) on 4 vCPUs, summing to 5.3 min.", "LDA relaxation, 21 runs: from 7 s (12 atoms, 252 k-points, 6 steps) to 77 s (12 atoms, 216 k-points, spin-polarised, 8 steps) on 16 vCPUs, summing to 6.8 min.", "LDA relaxation, 6 runs: from 11 s (6 atoms, 432 k-points, 9 steps) to 60 s (12 atoms, 528 k-points, 3 steps) on 4 vCPUs, summing to 2.5 min.", "LDA single point with band energies (6 atoms, 504 k-points, bands at 699 k-points): 20 s on 4 vCPUs (Intel Xeon).", "Together these used 2.4 vCPU-hours."]}}